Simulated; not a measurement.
{"formula": "CaBiRuO6", "space_group": "P-31c", "property": "lattice thermal conductivity", "of": {"temperature_K": 300}, "method": {"name": "the phonons' Boltzmann equation with three-phonon, four-phonon and isotope scattering but none by spins, and wave-like tunnelling between branches, on forces from r²SCAN", "program": "The DFT code, phono3py 4.13 and FourPhonon 1.3, with our own scripts for the force constants", "known_error": "In our test of r²SCAN near 300 K on 44 crystals that are bonded in three dimensions, it lay typically 13% above single crystals' measured values and 50% above polycrystals', and one in ten was off by a factor of 2. None of those was a metal or a magnet, or held hydrogen."}, "notes": ["The crystal is taken as perfectly ordered, and any mixing of its elements on one kind of site, as in a solid solution, would usually lower the conductivity, and greatly if their masses differ widely.", "The conductivity is a mean over directions, for the perfect lattice as it is at 0 K, whether or not that survives to this temperature.", "The force constants were fitted to the forces in 40 randomly displaced supercells, with Born charges found by perturbation theory with PBEsol+U, on the crystal as relaxed in that, with a U of 3.5 eV on Ru.", "The strongest bonds set the cubic forces' share, which says little of a loosely held atom.", "The carriers' medians are weighted by the heat that each mode carries, and that of the free path needn't be the product of the other two. These medians follow whichever modes still carry the heat, so more scattering can raise them.", "The carriers' speed along a direction is only its part that way, and the figures that name no direction are of the mean.", "Branches are counted from the lowest at each wavevector.", "The phonons' mesh has 405 wavevectors, and a listed mode's share of the heat is that of all its equivalent wavevectors together. The modes nearest Γ also stand for the longer waves that the mesh misses, so their shares, and those of the lowest frequencies, depend on the mesh.", "Tunnelling between branches is in the conductivity, and is left out of the shares of the heat and of the medians.", "The heat capacity and the diffusivity too are the vibrations' alone.", "Wavevectors q are in the reciprocal axes of the conventional cell.", "The vibrations are calculated without spin–orbit coupling, which can shift them with such heavy atoms.", "The remaining notes are on the crystal's structure and ground state.", "The magnetic orders were compared without spin–orbit coupling, which is strong on Ru, and can change which is lowest.", "r²SCAN can choose the wrong magnetic order, or give one to a crystal that really has none."], "caution": "The crystal's structure or ground state is in some doubt; see the notes after the results.", "values": {"conductivity_W_per_m_K": 5.2, "conductivity_by_axis_W_per_m_K": {"a": 6.4, "b": 6.4, "c": 2.9}, "isotopically_pure_conductivity_W_per_m_K": 5.3, "conductivity_in_100_nm_grains_W_per_m_K": 3.4, "conductivity_by_axis_within_one_100_nm_grain_W_per_m_K": {"a": 4.2, "b": 4.2, "c": 2.0}, "frequency_below_which_heat_is_carried_in_100_nm_grains_cm-1": {"50%": 69, "90%": 193}, "percent_of_heat_by_the_lowest_three_branches_in_100_nm_grains": 48, "lattice_thermal_diffusivity_mm2_per_s": 2.2, "isochoric_heat_capacity_MJ_per_m3_K": 2.36, "heat_carriers": {"median_free_path_nm": 38, "median_speed_km_per_s": 2.5, "median_lifetime_ps": 15, "percent_of_heat_capacity_that_carries_half_the_heat": 0.89}, "heat_carriers_along_the_best_direction": {"median_speed_km_per_s": 2.3, "median_lifetime_ps": 15, "percent_of_heat_capacity_that_carries_half_the_heat": 0.48}, "heat_carriers_along_the_worst_direction": {"median_speed_km_per_s": 1.5, "median_lifetime_ps": 17, "percent_of_heat_capacity_that_carries_half_the_heat": 0.39}, "frequency_below_which_heat_is_carried_cm-1": {"50%": 54, "90%": 141}, "percent_of_heat_by_frequency_cm-1": {"0 to 25": 5, "25 to 50": 38, "50 to 75": 22, "75 to 100": 14, "100 to 125": 10, "125 to 150": 2, "150 to 175": 2, "175 to 200": 2, "200 to 225": 1, "over 225": 5}, "percent_of_heat_by_branch": {"1": 19, "2": 15, "3": 26, "4": 3, "5": 8, "6": 8, "7 to 54": 21}, "modes_that_carry_the_most_heat": [{"branch": 3, "at": "q = (1/9, 0, 0)", "equivalent_wavevectors": 6, "frequency_cm-1": 48, "speed_km_per_s": 5.9, "lifetime_ps": 37, "percent_of_heat": 11.7}, {"branch": 3, "at": "q = (1/9, 0, 1/5)", "equivalent_wavevectors": 12, "frequency_cm-1": 54, "speed_km_per_s": 5.0, "lifetime_ps": 16, "percent_of_heat": 6.3}, {"branch": 1, "at": "q = (1/9, 0, 1/5)", "equivalent_wavevectors": 12, "frequency_cm-1": 26, "speed_km_per_s": 2.4, "lifetime_ps": 55, "percent_of_heat": 4.9}, {"branch": 1, "at": "q = (1/9, 0, 0)", "equivalent_wavevectors": 6, "frequency_cm-1": 20, "speed_km_per_s": 2.4, "lifetime_ps": 62, "percent_of_heat": 3.3}, {"branch": 2, "at": "q = (1/9, 0, 1/5)", "equivalent_wavevectors": 12, "frequency_cm-1": 30, "speed_km_per_s": 2.8, "lifetime_ps": 26, "percent_of_heat": 3.1}, {"branch": 2, "at": "q = (1/9, 0, 0)", "equivalent_wavevectors": 6, "frequency_cm-1": 25, "speed_km_per_s": 3.1, "lifetime_ps": 32, "percent_of_heat": 2.9}, {"branch": 1, "at": "q = (1/9, 0, 2/5)", "equivalent_wavevectors": 12, "frequency_cm-1": 38, "speed_km_per_s": 2.1, "lifetime_ps": 41, "percent_of_heat": 2.3}, {"branch": 3, "at": "q = (0, 0, 1/5)", "equivalent_wavevectors": 2, "frequency_cm-1": 27, "speed_km_per_s": 3.8, "lifetime_ps": 50, "percent_of_heat": 2.0}], "heat_capacity_weighted_anharmonic_linewidth_percent_of_frequency": 1.6, "cubic_forces_at_classical_thermal_displacements_percent_of_harmonic": 15, "four_phonon_percent_of_heat_carrying_phonons_scattering": 4, "tunnelling_percent_of_conductivity": 5}, "structure": {"cell": {"a": 5.375, "c": 9.853}, "sites": [["Ca", "2b", 0, 0, 0], ["Bi", "2c", "1/3", "2/3", 0.25], ["Ru", "2d", "2/3", "1/3", 0.25], ["O", "12i", 0.0256, 0.3763, 0.6392]], "relaxed_in": "r²SCAN", "starting_structure": "a calculated one from the Alexandria database"}, "ground_state": {"method": "r²SCAN", "program": "dft", "energy_above_hull_meV_per_atom": 30, "magnetic_order": "antiferromagnetic"}, "notes_on_the_results": {"notes": ["The forces are those of the antiferromagnetic state that was calculated, at 0 K. Its spins then have less symmetry than the crystal, so the fit averages the force constants over their domains, and misses the harmonic forces by 1.3%. Heat that the spins carry is left out, and so is their scattering of phonons. That scattering would lower the lattice's part, above all where the spins are disordered. In our test at 300 K, MnF₂, MnO and MnTe, and NiO and Fe₂O₃ with a U, came out at 0.7 to 1.4 times their measured conductivities, but Cr₂O₃ at 3.4 times.", "The conductivity would be 4% higher without four-phonon scattering, and unchanged in the relaxation-time approximation.", "Our own correction for the longest sound waves, which phono3py's mesh samples poorly, gives 15% of the conductivity.", "The grains' walls are taken to scatter every phonon. The conductivity in grains includes 0.25 W/(m K) of tunnelling, which was calculated again with the walls' scattering added to the modes' widths. The values by axis within one grain include tunnelling.", "Tunnelling isn't calculated again for the mean values without four-phonon scattering and with one isotope of each element, but is held at 0.25 W/(m K).", "By the fitted force constants, the lowest optical mode at Γ is 65 cm⁻¹, moving the atoms mostly perpendicular to c, with 57% of its kinetic energy on Bi, 23% on Ru and 19% on O; and the lowest mode of the waves that double the cell, at A, is 44 cm⁻¹, moving the atoms mostly perpendicular to c, with 51% of its kinetic energy on Bi, 23% on Ru and 21% on O. A mode can be low because its atoms are heavy, so these shares needn't show which atom is held most loosely.", "A separate calculation of its harmonic spectrum, by frozen waves, found no imaginary mode at its own wavevectors.", "The remaining notes are on the crystal's structure and ground state.", "A non-collinear magnetic order, of which none was calculated, is likely to be lower.", "Without a U, the gap in r²SCAN of a compound with moments on an open d shell can be several times too narrow."]}, "run_times": {"this_property": ["Drawing of randomly displaced supercells: 3 s on 4 vCPUs (AMD EPYC).", "r²SCAN single point, 44 runs (spin-polarised): from 43 s (108 atoms, 6 k-points) to 3.3 min (180 atoms, 9 k-points) on 16 vCPUs (AMD EPYC), summing to 64 min.", "PBEsol+U single point, 3 runs (36 atoms, spin-polarised): from 11 s (24 k-points) to 26 s (90 k-points) on 16 vCPUs (AMD EPYC), summing to 61 s.", "PBEsol+U relaxation (36 atoms, 54 k-points, spin-polarised, 5 steps): 42 s on 16 vCPUs (Intel Xeon).", "PBEsol+U single point with band energies, 2 runs (36 atoms, 90 k-points, spin-polarised): 37 s (bands at 25 k-points) and 84 s (bands at 95 k-points) on 16 vCPUs (AMD EPYC).", "PBEsol+U DFPT permittivity and Born charges with their ground state (36 atoms, 54 k-points, further k-points of its own for the field's response, spin-polarised): 3.5 min on 16 vCPUs (AMD EPYC).", "phono3py and FourPhonon, phonon Boltzmann transport with three-phonon scattering and randomly sampled four-phonon processes, after a fit of force constants to given forces (18 atoms, 405 three-phonon q-points): 5.0 min on 16 vCPUs (AMD EPYC).", "Together these used 20 vCPU-hours."]}}